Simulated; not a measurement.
{"series": "Thermal ALD on TiN(100) with (CH3)2NNH2", "what_changes": "the metal's precursor", "about": "These values are gathered from the members' own records, and the series may have further members that aren't given here. A pair of members is compared in the methods that have both. The methods disagree on it if two put it in opposite orders, each by more than any stated margin, and it's otherwise too close to tell if one is within that margin. Signs are counted likewise. A percentage is null where the mean size is within the margin. Agreement between methods doesn't show that they're right.", "quantities": [{"quantity": "the lowest temperature at which the film grows, limited or not, in K"}, {"quantity": "the lowest temperature at which the precursor by itself goes on depositing its metal, or a carbide, nitride, oxide or phosphide of it, in K", "methods_and_checks": ["Our own mean-field simulations of thermal ALD on one face of the film, every 25 °C from 50 to 650 °C, with rate constants from plane-wave DFT: rev-vdW-DF2's structures and vibrations, and each functional's single points. Doses are 10 Pa of the precursor for 2 s and 100 Pa of each co-reactant for 10 s. optB88-vdW is close kin to rev-vdW-DF2, and RPBE has no dispersion, which can give a molecule a false barrier to landing. The model has only the film's own surface and buries free carbon only where a quantity says so, so it can miss the decomposition that ends a real window. It assumes that by-products never return, so that an uphill cycle can run, that a dose of Si or B limits itself, and that just one layer of a compound film can react in a cycle, and mixes freely. It also assumes that H and a co-reactant's own species don't crowd the precursor's, though in DFT's layers they do. Many windows rest on that, so a note gives rev-vdW-DF2's value with shared crowding where it differs. Each cycle has its own list of steps, whose choice can change a carbon-bearing precursor's growth hundreds of times, and decide whether there is any. A full layer can jam, since a step's products need their whole size in it, which can give a false lack of growth. Growth can be very sensitive to those sizes: making one residue 7% smaller cut one cycle's a hundredfold, and giving fragments that differ only in H their own sizes, in place of one, moved some onsets by over 200 K, in several functionals alike. Growth counts as the film's where it's near its composition, the precursor doesn't go on depositing with its residues, and no one foreign solid stays favoured, with over one atom a nm² of its foreign elements on the face, through all the doses (in unlimited growth, the precursor's) of the last cycle, or of most of the last ones where they swing. One usually is after some dose, so a real film may be impure. Growth doesn't count as self-limited where a longer dose of the precursor, or of a co-reactant with Al or Zn, was found to raise the deposit steeply, to several layers. All four functionals put every checked deposition from a halide, a carbonyl or RuO4 too far uphill, by about half of its enthalpy's mean size, so a lack of growth, or etching, may be false even where they agree. This model missed our pass mark against published processes (70% of each outcome right, and temperatures within 50 K, better than guessing their median and 75% in order). So did an earlier version, whose cases guided its changes. It ran at its own doses, on flat faces, and is fitted to no case, but wasn't built blind to any. Growth counted, self-limited or not, at any temperature that the paper tried, unless one foreign solid stayed favoured. The figures are rev-vdW-DF2's. Its new cases are too few for a pass. Of 6 processes that grew the metal, it grew it in 3, but all of those are just old cases with one more dose. In 6 that grew an oxide or a nitride, it grew no metal, but nothing else either. For 7 precursors, its temperatures of decomposition were a mean 219 K from the published ones (42% of the absolute temperature; +162 K with its sign), or 120 K (23%; +40 K) if their carbon can become graphite, against 85 K for guessing their median. Many of the published ones are only upper bounds, and one is disputed. On the old cases, which are no test of the changes, it grew the metal in 19 of the 24 that did (RPBE in 4, and rev-vdW-DF2 in 2 if every adsorbate crowds every other), and wrongly in 3 of the 11 that didn't. It was off by 78 K (16%; +58 K) in 18 lowest reported temperatures of growth, against 47 K for guessing, and by 267 K (50%; +255 K) in 8 of decomposition, or 126 K (24%; +37 K) with graphite, against 86 K. Temperatures outside 50 to 650 °C count as those ends, and without graphite 9 of the 15 precursors didn't decompose below 650 °C. Most of the processes that grew the metal burn the ligands of Ru, Rh or Ir, and none confirms the model's growth from a chloride, or of a silicide or an aluminide. The model also missed our pass mark on published processes for Co, Cu, Ni, Pt, W and four nitrides, with no silicide or aluminide among them. They were listed beforehand, but the model was then changed after runs on closely related cycles, and a few weren't calculated. In rev-vdW-DF2 it grew the metal in 13 of 15 that did (7 if every adsorbate crowds every other, and 4 in RPBE), though two of those were only a Cu precursor's own decomposition. The count stayed at 13 until more of nitrogen's steps were added, which made it 14, but that came after these results had been seen, so the gain is no test. It grew the metal in just 2 of 12 more that had been set aside as poorer tests. It grew a conducting nitride in 2 of 10 that did, and only from 450 °C. Of 28 that gave an oxide, another nitride or nothing, it wrongly grew the conductor in 11 (4 with that crowding), and nothing in 14. With O₂ or O₃ as the only co-reactant, all 12 processes of Co, Cu, Ni and W really gave oxides, but it gave the metal in 7. It was off by a mean 122 K (23% of the absolute temperature; +89 K with its sign) in 11 lowest reported temperatures of growth, most of all on the nitrides, against 79 K for guessing their median. In 11 temperatures of decomposition, many only bounds and none on Cu or Ni, it was off by 264 K (51%; +264 K), or 135 K (26%; +84 K) with graphite, against 66 K. Those figures count as 650 °C the 2 that didn't grow below that, and the 7 that didn't decompose (1 with graphite)."], "members": [{"member": "Ti(C6H6)2", "note": "No temperature can be given in RPBE. On a nitride the model has only some of the states through which a real cycle may run, and the metal has to lose its halogens and organic ligands before it joins the film. That can decide the outcome, so a lack of growth may be false. Any metal from the precursor by itself grows at this compound face's rates, though it would soon cover the face, so such growth may be false. The precursor's carbon has no sink in the model's main runs, so any that stays shuts the face, and limits the growth by assumption. A lack of deposition by the precursor alone, or a window's upper end, is therefore no sign that it's stable. In the other limit, if its carbon can also become graphite with no barrier, which may be too easy, the precursor alone first goes on depositing at 475 °C in rev-vdW-DF2. Only bare C atoms and chains become graphite, so any other fragments can jam the face, and delay that by over 100 K.", "rev-vdW-DF2": 748.0, "r²SCAN+rVV10": 773.0, "optB88-vdW": 748.0}, {"member": "Ti(CH3)2Cp2", "note": "No temperature can be given in rev-vdW-DF2, r²SCAN+rVV10, optB88-vdW and RPBE. On a nitride the model has only some of the states through which a real cycle may run, and the metal has to lose its halogens and organic ligands before it joins the film. That can decide the outcome, so a lack of growth may be false. The precursor's carbon has no sink in the model's main runs, so any that stays shuts the face, and limits the growth by assumption. A lack of deposition by the precursor alone, or a window's upper end, is therefore no sign that it's stable. In the other limit, if its carbon can also become graphite with no barrier, which may be too easy, the precursor alone still stops up to 650 °C in rev-vdW-DF2. Other residues, or fragments that don't reach bare C, can still shut the face, so that is no sign of stability either."}, {"member": "Ti(CH3)Cl3", "note": "With shared crowding, 673 K. On a nitride the model has only some of the states through which a real cycle may run, and the metal has to lose its halogens and organic ligands before it joins the film. That can decide the outcome, so a lack of growth may be false. Any metal from the precursor by itself grows at this compound face's rates, though it would soon cover the face, so such growth may be false. The precursor's carbon has no sink in the model's main runs, so any that stays shuts the face, and limits the growth by assumption. A lack of deposition by the precursor alone, or a window's upper end, is therefore no sign that it's stable. In the other limit, if its carbon can also become graphite with no barrier, which may be too easy, the precursor alone first goes on depositing at 425 °C in rev-vdW-DF2. Only bare C atoms and chains become graphite, so any other fragments can jam the face, and delay that by over 100 K.", "r²SCAN+rVV10": 798.0, "optB88-vdW": 723.0, "RPBE": 873.0}, {"member": "Ti(CH3CH(CH3)O)4", "note": "No temperature can be given in RPBE. With shared crowding, 748 K. On a nitride the model has only some of the states through which a real cycle may run, and the metal has to lose its halogens and organic ligands before it joins the film. That can decide the outcome, so a lack of growth may be false. Any metal from the precursor by itself grows at this compound face's rates, though it would soon cover the face, so such growth may be false. The precursor's carbon has no sink in the model's main runs, so any that stays shuts the face, and limits the growth by assumption. A lack of deposition by the precursor alone, or a window's upper end, is therefore no sign that it's stable. In the other limit, if its carbon can also become graphite with no barrier, which may be too easy, the precursor alone first goes on depositing at 450 °C in rev-vdW-DF2. Only bare C atoms and chains become graphite, so any other fragments can jam the face, and delay that by over 100 K.", "rev-vdW-DF2": 723.0, "r²SCAN+rVV10": 748.0, "optB88-vdW": 723.0}, {"member": "Ti(N(CH3)2)2Cl2", "note": "No temperature can be given in RPBE. On a nitride the model has only some of the states through which a real cycle may run, and the metal has to lose its halogens and organic ligands before it joins the film. That can decide the outcome, so a lack of growth may be false. What the precursor deposits by itself may be the film, or a solid that would soon cover the face, though it grows at this face's rates. The precursor's carbon has no sink in the model's main runs, so any that stays shuts the face, and limits the growth by assumption. A lack of deposition by the precursor alone, or a window's upper end, is therefore no sign that it's stable. In the other limit, if its carbon can also become graphite with no barrier, which may be too easy, the precursor alone first goes on depositing at 450 °C in rev-vdW-DF2. Only bare C atoms and chains become graphite, so any other fragments can jam the face, and delay that by over 100 K.", "rev-vdW-DF2": 723.0, "r²SCAN+rVV10": 723.0}, {"member": "Ti(N(CH3)2)3Cp", "note": "No temperature can be given in RPBE. With shared crowding, none. On a nitride the model has only some of the states through which a real cycle may run, and the metal has to lose its halogens and organic ligands before it joins the film. That can decide the outcome, so a lack of growth may be false. What the precursor deposits by itself may be the film, or a solid that would soon cover the face, though it grows at this face's rates. The precursor's carbon has no sink in the model's main runs, so any that stays shuts the face, and limits the growth by assumption. A lack of deposition by the precursor alone, or a window's upper end, is therefore no sign that it's stable. In the other limit, if its carbon can also become graphite with no barrier, which may be too easy, the precursor alone first goes on depositing at 425 °C in rev-vdW-DF2. Only bare C atoms and chains become graphite, so any other fragments can jam the face, and delay that by over 100 K.", "r²SCAN+rVV10": 773.0, "optB88-vdW": 648.0}, {"member": "TiBr4", "note": "None up to 923 K in rev-vdW-DF2, r²SCAN+rVV10, optB88-vdW and RPBE. On a nitride the model has only some of the states through which a real cycle may run, and the metal has to lose its halogens and organic ligands before it joins the film. That can decide the outcome, so a lack of growth may be false."}, {"member": "TiCl4", "note": "None up to 923 K in rev-vdW-DF2, r²SCAN+rVV10, optB88-vdW and RPBE. On a nitride the model has only some of the states through which a real cycle may run, and the metal has to lose its halogens and organic ligands before it joins the film. That can decide the outcome, so a lack of growth may be false."}, {"member": "TiCpCl3", "note": "No temperature can be given in rev-vdW-DF2, r²SCAN+rVV10, optB88-vdW and RPBE. On a nitride the model has only some of the states through which a real cycle may run, and the metal has to lose its halogens and organic ligands before it joins the film. That can decide the outcome, so a lack of growth may be false. The precursor's carbon has no sink in the model's main runs, so any that stays shuts the face, and limits the growth by assumption. A lack of deposition by the precursor alone, or a window's upper end, is therefore no sign that it's stable. In the other limit, if its carbon can also become graphite with no barrier, which may be too easy, the precursor alone still stops up to 650 °C in rev-vdW-DF2. Other residues, or fragments that don't reach bare C, can still shut the face, so that is no sign of stability either."}, {"member": "TiF4", "note": "None up to 923 K in rev-vdW-DF2, r²SCAN+rVV10, optB88-vdW and RPBE. On a nitride the model has only some of the states through which a real cycle may run, and the metal has to lose its halogens and organic ligands before it joins the film. That can decide the outcome, so a lack of growth may be false."}, {"member": "TiI4", "note": "None up to 923 K in rev-vdW-DF2, r²SCAN+rVV10, optB88-vdW and RPBE. On a nitride the model has only some of the states through which a real cycle may run, and the metal has to lose its halogens and organic ligands before it joins the film. That can decide the outcome, so a lack of growth may be false."}]}, {"quantity": "the lowest temperature at which one dose of the precursor by itself leaves a C atom a nm² in broken ligands, in K", "methods_and_checks": ["Our own mean-field simulations of thermal ALD on one face of the film, every 25 °C from 50 to 650 °C, with rate constants from plane-wave DFT: rev-vdW-DF2's structures and vibrations, and each functional's single points. Doses are 10 Pa of the precursor for 2 s and 100 Pa of each co-reactant for 10 s. optB88-vdW is close kin to rev-vdW-DF2, and RPBE has no dispersion, which can give a molecule a false barrier to landing. The model has only the film's own surface and buries free carbon only where a quantity says so, so it can miss the decomposition that ends a real window. It assumes that by-products never return, so that an uphill cycle can run, that a dose of Si or B limits itself, and that just one layer of a compound film can react in a cycle, and mixes freely. It also assumes that H and a co-reactant's own species don't crowd the precursor's, though in DFT's layers they do. Many windows rest on that, so a note gives rev-vdW-DF2's value with shared crowding where it differs. Each cycle has its own list of steps, whose choice can change a carbon-bearing precursor's growth hundreds of times, and decide whether there is any. A full layer can jam, since a step's products need their whole size in it, which can give a false lack of growth. Growth can be very sensitive to those sizes: making one residue 7% smaller cut one cycle's a hundredfold, and giving fragments that differ only in H their own sizes, in place of one, moved some onsets by over 200 K, in several functionals alike. Growth counts as the film's where it's near its composition, the precursor doesn't go on depositing with its residues, and no one foreign solid stays favoured, with over one atom a nm² of its foreign elements on the face, through all the doses (in unlimited growth, the precursor's) of the last cycle, or of most of the last ones where they swing. One usually is after some dose, so a real film may be impure. Growth doesn't count as self-limited where a longer dose of the precursor, or of a co-reactant with Al or Zn, was found to raise the deposit steeply, to several layers. All four functionals put every checked deposition from a halide, a carbonyl or RuO4 too far uphill, by about half of its enthalpy's mean size, so a lack of growth, or etching, may be false even where they agree. This model missed our pass mark against published processes (70% of each outcome right, and temperatures within 50 K, better than guessing their median and 75% in order). So did an earlier version, whose cases guided its changes. It ran at its own doses, on flat faces, and is fitted to no case, but wasn't built blind to any. Growth counted, self-limited or not, at any temperature that the paper tried, unless one foreign solid stayed favoured. The figures are rev-vdW-DF2's. Its new cases are too few for a pass. Of 6 processes that grew the metal, it grew it in 3, but all of those are just old cases with one more dose. In 6 that grew an oxide or a nitride, it grew no metal, but nothing else either. For 7 precursors, its temperatures of decomposition were a mean 219 K from the published ones (42% of the absolute temperature; +162 K with its sign), or 120 K (23%; +40 K) if their carbon can become graphite, against 85 K for guessing their median. Many of the published ones are only upper bounds, and one is disputed. On the old cases, which are no test of the changes, it grew the metal in 19 of the 24 that did (RPBE in 4, and rev-vdW-DF2 in 2 if every adsorbate crowds every other), and wrongly in 3 of the 11 that didn't. It was off by 78 K (16%; +58 K) in 18 lowest reported temperatures of growth, against 47 K for guessing, and by 267 K (50%; +255 K) in 8 of decomposition, or 126 K (24%; +37 K) with graphite, against 86 K. Temperatures outside 50 to 650 °C count as those ends, and without graphite 9 of the 15 precursors didn't decompose below 650 °C. Most of the processes that grew the metal burn the ligands of Ru, Rh or Ir, and none confirms the model's growth from a chloride, or of a silicide or an aluminide. The model also missed our pass mark on published processes for Co, Cu, Ni, Pt, W and four nitrides, with no silicide or aluminide among them. They were listed beforehand, but the model was then changed after runs on closely related cycles, and a few weren't calculated. In rev-vdW-DF2 it grew the metal in 13 of 15 that did (7 if every adsorbate crowds every other, and 4 in RPBE), though two of those were only a Cu precursor's own decomposition. The count stayed at 13 until more of nitrogen's steps were added, which made it 14, but that came after these results had been seen, so the gain is no test. It grew the metal in just 2 of 12 more that had been set aside as poorer tests. It grew a conducting nitride in 2 of 10 that did, and only from 450 °C. Of 28 that gave an oxide, another nitride or nothing, it wrongly grew the conductor in 11 (4 with that crowding), and nothing in 14. With O₂ or O₃ as the only co-reactant, all 12 processes of Co, Cu, Ni and W really gave oxides, but it gave the metal in 7. It was off by a mean 122 K (23% of the absolute temperature; +89 K with its sign) in 11 lowest reported temperatures of growth, most of all on the nitrides, against 79 K for guessing their median. In 11 temperatures of decomposition, many only bounds and none on Cu or Ni, it was off by 264 K (51%; +264 K), or 135 K (26%; +84 K) with graphite, against 66 K. Those figures count as 650 °C the 2 that didn't grow below that, and the 7 that didn't decompose (1 with graphite)."], "members": [{"member": "Ti(C6H6)2", "note": "None up to 923 K in RPBE. Perhaps lower in r²SCAN+rVV10 and optB88-vdW. On a nitride the model has only some of the states through which a real cycle may run, and the metal has to lose its halogens and organic ligands before it joins the film. That can decide the outcome, so a lack of growth may be false. Any metal from the precursor by itself grows at this compound face's rates, though it would soon cover the face, so such growth may be false. The precursor's carbon has no sink in the model's main runs, so any that stays shuts the face, and limits the growth by assumption. A lack of deposition by the precursor alone, or a window's upper end, is therefore no sign that it's stable. In the other limit, if its carbon can also become graphite with no barrier, which may be too easy, the precursor alone first goes on depositing at 475 °C in rev-vdW-DF2. Only bare C atoms and chains become graphite, so any other fragments can jam the face, and delay that by over 100 K.", "rev-vdW-DF2": 348.0, "r²SCAN+rVV10": 323.0, "optB88-vdW": 323.0}, {"member": "Ti(CH3)2Cp2", "note": "None up to 923 K in RPBE. With shared crowding, 598 K. On a nitride the model has only some of the states through which a real cycle may run, and the metal has to lose its halogens and organic ligands before it joins the film. That can decide the outcome, so a lack of growth may be false. The precursor's carbon has no sink in the model's main runs, so any that stays shuts the face, and limits the growth by assumption. A lack of deposition by the precursor alone, or a window's upper end, is therefore no sign that it's stable. In the other limit, if its carbon can also become graphite with no barrier, which may be too easy, the precursor alone still stops up to 650 °C in rev-vdW-DF2. Other residues, or fragments that don't reach bare C, can still shut the face, so that is no sign of stability either.", "rev-vdW-DF2": 573.0, "r²SCAN+rVV10": 548.0, "optB88-vdW": 573.0}, {"member": "Ti(CH3)Cl3", "note": "None up to 923 K in RPBE. With shared crowding, 573 K. On a nitride the model has only some of the states through which a real cycle may run, and the metal has to lose its halogens and organic ligands before it joins the film. That can decide the outcome, so a lack of growth may be false. Any metal from the precursor by itself grows at this compound face's rates, though it would soon cover the face, so such growth may be false. The precursor's carbon has no sink in the model's main runs, so any that stays shuts the face, and limits the growth by assumption. A lack of deposition by the precursor alone, or a window's upper end, is therefore no sign that it's stable. In the other limit, if its carbon can also become graphite with no barrier, which may be too easy, the precursor alone first goes on depositing at 425 °C in rev-vdW-DF2. Only bare C atoms and chains become graphite, so any other fragments can jam the face, and delay that by over 100 K.", "rev-vdW-DF2": 498.0, "r²SCAN+rVV10": 498.0, "optB88-vdW": 523.0}, {"member": "Ti(CH3CH(CH3)O)4", "note": "None up to 923 K in rev-vdW-DF2 and RPBE. With shared crowding, 373 K. On a nitride the model has only some of the states through which a real cycle may run, and the metal has to lose its halogens and organic ligands before it joins the film. That can decide the outcome, so a lack of growth may be false. Any metal from the precursor by itself grows at this compound face's rates, though it would soon cover the face, so such growth may be false. The precursor's carbon has no sink in the model's main runs, so any that stays shuts the face, and limits the growth by assumption. A lack of deposition by the precursor alone, or a window's upper end, is therefore no sign that it's stable. In the other limit, if its carbon can also become graphite with no barrier, which may be too easy, the precursor alone first goes on depositing at 450 °C in rev-vdW-DF2. Only bare C atoms and chains become graphite, so any other fragments can jam the face, and delay that by over 100 K.", "r²SCAN+rVV10": 373.0, "optB88-vdW": 348.0}, {"member": "Ti(N(CH3)2)2Cl2", "note": "None up to 923 K in rev-vdW-DF2, optB88-vdW and RPBE. On a nitride the model has only some of the states through which a real cycle may run, and the metal has to lose its halogens and organic ligands before it joins the film. That can decide the outcome, so a lack of growth may be false. What the precursor deposits by itself may be the film, or a solid that would soon cover the face, though it grows at this face's rates. The precursor's carbon has no sink in the model's main runs, so any that stays shuts the face, and limits the growth by assumption. A lack of deposition by the precursor alone, or a window's upper end, is therefore no sign that it's stable. In the other limit, if its carbon can also become graphite with no barrier, which may be too easy, the precursor alone first goes on depositing at 450 °C in rev-vdW-DF2. Only bare C atoms and chains become graphite, so any other fragments can jam the face, and delay that by over 100 K.", "r²SCAN+rVV10": 598.0}, {"member": "Ti(N(CH3)2)3Cp", "note": "None up to 923 K in rev-vdW-DF2, optB88-vdW and RPBE. On a nitride the model has only some of the states through which a real cycle may run, and the metal has to lose its halogens and organic ligands before it joins the film. That can decide the outcome, so a lack of growth may be false. What the precursor deposits by itself may be the film, or a solid that would soon cover the face, though it grows at this face's rates. The precursor's carbon has no sink in the model's main runs, so any that stays shuts the face, and limits the growth by assumption. A lack of deposition by the precursor alone, or a window's upper end, is therefore no sign that it's stable. In the other limit, if its carbon can also become graphite with no barrier, which may be too easy, the precursor alone first goes on depositing at 425 °C in rev-vdW-DF2. Only bare C atoms and chains become graphite, so any other fragments can jam the face, and delay that by over 100 K.", "r²SCAN+rVV10": 648.0}, {"member": "TiCpCl3", "note": "None up to 923 K in RPBE. Perhaps lower in rev-vdW-DF2, r²SCAN+rVV10 and optB88-vdW. On a nitride the model has only some of the states through which a real cycle may run, and the metal has to lose its halogens and organic ligands before it joins the film. That can decide the outcome, so a lack of growth may be false. The precursor's carbon has no sink in the model's main runs, so any that stays shuts the face, and limits the growth by assumption. A lack of deposition by the precursor alone, or a window's upper end, is therefore no sign that it's stable. In the other limit, if its carbon can also become graphite with no barrier, which may be too easy, the precursor alone still stops up to 650 °C in rev-vdW-DF2. Other residues, or fragments that don't reach bare C, can still shut the face, so that is no sign of stability either.", "rev-vdW-DF2": 323.0, "r²SCAN+rVV10": 323.0, "optB88-vdW": 323.0}]}, {"quantity": "the lowest temperature at which the precursor by itself goes on depositing if its carbon can also become graphite with no barrier, in K", "methods_and_checks": ["Our own mean-field simulations of thermal ALD on one face of the film, every 25 °C from 50 to 650 °C, with rate constants from plane-wave DFT: rev-vdW-DF2's structures and vibrations, and each functional's single points. Doses are 10 Pa of the precursor for 2 s and 100 Pa of each co-reactant for 10 s. optB88-vdW is close kin to rev-vdW-DF2, and RPBE has no dispersion, which can give a molecule a false barrier to landing. The model has only the film's own surface and buries free carbon only where a quantity says so, so it can miss the decomposition that ends a real window. It assumes that by-products never return, so that an uphill cycle can run, that a dose of Si or B limits itself, and that just one layer of a compound film can react in a cycle, and mixes freely. It also assumes that H and a co-reactant's own species don't crowd the precursor's, though in DFT's layers they do. Many windows rest on that, so a note gives rev-vdW-DF2's value with shared crowding where it differs. Each cycle has its own list of steps, whose choice can change a carbon-bearing precursor's growth hundreds of times, and decide whether there is any. A full layer can jam, since a step's products need their whole size in it, which can give a false lack of growth. Growth can be very sensitive to those sizes: making one residue 7% smaller cut one cycle's a hundredfold, and giving fragments that differ only in H their own sizes, in place of one, moved some onsets by over 200 K, in several functionals alike. Growth counts as the film's where it's near its composition, the precursor doesn't go on depositing with its residues, and no one foreign solid stays favoured, with over one atom a nm² of its foreign elements on the face, through all the doses (in unlimited growth, the precursor's) of the last cycle, or of most of the last ones where they swing. One usually is after some dose, so a real film may be impure. Growth doesn't count as self-limited where a longer dose of the precursor, or of a co-reactant with Al or Zn, was found to raise the deposit steeply, to several layers. All four functionals put every checked deposition from a halide, a carbonyl or RuO4 too far uphill, by about half of its enthalpy's mean size, so a lack of growth, or etching, may be false even where they agree. This model missed our pass mark against published processes (70% of each outcome right, and temperatures within 50 K, better than guessing their median and 75% in order). So did an earlier version, whose cases guided its changes. It ran at its own doses, on flat faces, and is fitted to no case, but wasn't built blind to any. Growth counted, self-limited or not, at any temperature that the paper tried, unless one foreign solid stayed favoured. The figures are rev-vdW-DF2's. Its new cases are too few for a pass. Of 6 processes that grew the metal, it grew it in 3, but all of those are just old cases with one more dose. In 6 that grew an oxide or a nitride, it grew no metal, but nothing else either. For 7 precursors, its temperatures of decomposition were a mean 219 K from the published ones (42% of the absolute temperature; +162 K with its sign), or 120 K (23%; +40 K) if their carbon can become graphite, against 85 K for guessing their median. Many of the published ones are only upper bounds, and one is disputed. On the old cases, which are no test of the changes, it grew the metal in 19 of the 24 that did (RPBE in 4, and rev-vdW-DF2 in 2 if every adsorbate crowds every other), and wrongly in 3 of the 11 that didn't. It was off by 78 K (16%; +58 K) in 18 lowest reported temperatures of growth, against 47 K for guessing, and by 267 K (50%; +255 K) in 8 of decomposition, or 126 K (24%; +37 K) with graphite, against 86 K. Temperatures outside 50 to 650 °C count as those ends, and without graphite 9 of the 15 precursors didn't decompose below 650 °C. Most of the processes that grew the metal burn the ligands of Ru, Rh or Ir, and none confirms the model's growth from a chloride, or of a silicide or an aluminide. The model also missed our pass mark on published processes for Co, Cu, Ni, Pt, W and four nitrides, with no silicide or aluminide among them. They were listed beforehand, but the model was then changed after runs on closely related cycles, and a few weren't calculated. In rev-vdW-DF2 it grew the metal in 13 of 15 that did (7 if every adsorbate crowds every other, and 4 in RPBE), though two of those were only a Cu precursor's own decomposition. The count stayed at 13 until more of nitrogen's steps were added, which made it 14, but that came after these results had been seen, so the gain is no test. It grew the metal in just 2 of 12 more that had been set aside as poorer tests. It grew a conducting nitride in 2 of 10 that did, and only from 450 °C. Of 28 that gave an oxide, another nitride or nothing, it wrongly grew the conductor in 11 (4 with that crowding), and nothing in 14. With O₂ or O₃ as the only co-reactant, all 12 processes of Co, Cu, Ni and W really gave oxides, but it gave the metal in 7. It was off by a mean 122 K (23% of the absolute temperature; +89 K with its sign) in 11 lowest reported temperatures of growth, most of all on the nitrides, against 79 K for guessing their median. In 11 temperatures of decomposition, many only bounds and none on Cu or Ni, it was off by 264 K (51%; +264 K), or 135 K (26%; +84 K) with graphite, against 66 K. Those figures count as 650 °C the 2 that didn't grow below that, and the 7 that didn't decompose (1 with graphite)."], "members": [{"member": "Ti(C6H6)2", "note": "No temperature can be given in RPBE. On a nitride the model has only some of the states through which a real cycle may run, and the metal has to lose its halogens and organic ligands before it joins the film. That can decide the outcome, so a lack of growth may be false. Any metal from the precursor by itself grows at this compound face's rates, though it would soon cover the face, so such growth may be false. The precursor's carbon has no sink in the model's main runs, so any that stays shuts the face, and limits the growth by assumption. A lack of deposition by the precursor alone, or a window's upper end, is therefore no sign that it's stable. In the other limit, if its carbon can also become graphite with no barrier, which may be too easy, the precursor alone first goes on depositing at 475 °C in rev-vdW-DF2. Only bare C atoms and chains become graphite, so any other fragments can jam the face, and delay that by over 100 K.", "rev-vdW-DF2": 748.0, "r²SCAN+rVV10": 773.0, "optB88-vdW": 748.0}, {"member": "Ti(CH3)2Cp2", "note": "No temperature can be given in rev-vdW-DF2, r²SCAN+rVV10, optB88-vdW and RPBE. On a nitride the model has only some of the states through which a real cycle may run, and the metal has to lose its halogens and organic ligands before it joins the film. That can decide the outcome, so a lack of growth may be false. The precursor's carbon has no sink in the model's main runs, so any that stays shuts the face, and limits the growth by assumption. A lack of deposition by the precursor alone, or a window's upper end, is therefore no sign that it's stable. In the other limit, if its carbon can also become graphite with no barrier, which may be too easy, the precursor alone still stops up to 650 °C in rev-vdW-DF2. Other residues, or fragments that don't reach bare C, can still shut the face, so that is no sign of stability either."}, {"member": "Ti(CH3)Cl3", "note": "With shared crowding, 673 K. On a nitride the model has only some of the states through which a real cycle may run, and the metal has to lose its halogens and organic ligands before it joins the film. That can decide the outcome, so a lack of growth may be false. Any metal from the precursor by itself grows at this compound face's rates, though it would soon cover the face, so such growth may be false. The precursor's carbon has no sink in the model's main runs, so any that stays shuts the face, and limits the growth by assumption. A lack of deposition by the precursor alone, or a window's upper end, is therefore no sign that it's stable. In the other limit, if its carbon can also become graphite with no barrier, which may be too easy, the precursor alone first goes on depositing at 425 °C in rev-vdW-DF2. Only bare C atoms and chains become graphite, so any other fragments can jam the face, and delay that by over 100 K.", "r²SCAN+rVV10": 798.0, "optB88-vdW": 723.0, "RPBE": 873.0}, {"member": "Ti(CH3CH(CH3)O)4", "note": "No temperature can be given in RPBE. With shared crowding, 748 K. On a nitride the model has only some of the states through which a real cycle may run, and the metal has to lose its halogens and organic ligands before it joins the film. That can decide the outcome, so a lack of growth may be false. Any metal from the precursor by itself grows at this compound face's rates, though it would soon cover the face, so such growth may be false. The precursor's carbon has no sink in the model's main runs, so any that stays shuts the face, and limits the growth by assumption. A lack of deposition by the precursor alone, or a window's upper end, is therefore no sign that it's stable. In the other limit, if its carbon can also become graphite with no barrier, which may be too easy, the precursor alone first goes on depositing at 450 °C in rev-vdW-DF2. Only bare C atoms and chains become graphite, so any other fragments can jam the face, and delay that by over 100 K.", "rev-vdW-DF2": 723.0, "r²SCAN+rVV10": 748.0, "optB88-vdW": 723.0}, {"member": "Ti(N(CH3)2)2Cl2", "note": "No temperature can be given in RPBE. On a nitride the model has only some of the states through which a real cycle may run, and the metal has to lose its halogens and organic ligands before it joins the film. That can decide the outcome, so a lack of growth may be false. What the precursor deposits by itself may be the film, or a solid that would soon cover the face, though it grows at this face's rates. The precursor's carbon has no sink in the model's main runs, so any that stays shuts the face, and limits the growth by assumption. A lack of deposition by the precursor alone, or a window's upper end, is therefore no sign that it's stable. In the other limit, if its carbon can also become graphite with no barrier, which may be too easy, the precursor alone first goes on depositing at 450 °C in rev-vdW-DF2. Only bare C atoms and chains become graphite, so any other fragments can jam the face, and delay that by over 100 K.", "rev-vdW-DF2": 723.0, "r²SCAN+rVV10": 723.0}, {"member": "Ti(N(CH3)2)3Cp", "note": "No temperature can be given in RPBE. With shared crowding, none. On a nitride the model has only some of the states through which a real cycle may run, and the metal has to lose its halogens and organic ligands before it joins the film. That can decide the outcome, so a lack of growth may be false. What the precursor deposits by itself may be the film, or a solid that would soon cover the face, though it grows at this face's rates. The precursor's carbon has no sink in the model's main runs, so any that stays shuts the face, and limits the growth by assumption. A lack of deposition by the precursor alone, or a window's upper end, is therefore no sign that it's stable. In the other limit, if its carbon can also become graphite with no barrier, which may be too easy, the precursor alone first goes on depositing at 425 °C in rev-vdW-DF2. Only bare C atoms and chains become graphite, so any other fragments can jam the face, and delay that by over 100 K.", "r²SCAN+rVV10": 773.0, "optB88-vdW": 648.0}, {"member": "TiCpCl3", "note": "No temperature can be given in rev-vdW-DF2, r²SCAN+rVV10, optB88-vdW and RPBE. On a nitride the model has only some of the states through which a real cycle may run, and the metal has to lose its halogens and organic ligands before it joins the film. That can decide the outcome, so a lack of growth may be false. The precursor's carbon has no sink in the model's main runs, so any that stays shuts the face, and limits the growth by assumption. A lack of deposition by the precursor alone, or a window's upper end, is therefore no sign that it's stable. In the other limit, if its carbon can also become graphite with no barrier, which may be too easy, the precursor alone still stops up to 650 °C in rev-vdW-DF2. Other residues, or fragments that don't reach bare C, can still shut the face, so that is no sign of stability either."}]}, {"quantity": "the width of the film's window of self-limited growth up to 400 °C, in K (25 for each temperature in it)", "methods_and_checks": ["Our own mean-field simulations of thermal ALD on one face of the film, every 25 °C from 50 to 650 °C, with rate constants from plane-wave DFT: rev-vdW-DF2's structures and vibrations, and each functional's single points. Doses are 10 Pa of the precursor for 2 s and 100 Pa of each co-reactant for 10 s. optB88-vdW is close kin to rev-vdW-DF2, and RPBE has no dispersion, which can give a molecule a false barrier to landing. The model has only the film's own surface and buries free carbon only where a quantity says so, so it can miss the decomposition that ends a real window. It assumes that by-products never return, so that an uphill cycle can run, that a dose of Si or B limits itself, and that just one layer of a compound film can react in a cycle, and mixes freely. It also assumes that H and a co-reactant's own species don't crowd the precursor's, though in DFT's layers they do. Many windows rest on that, so a note gives rev-vdW-DF2's value with shared crowding where it differs. Each cycle has its own list of steps, whose choice can change a carbon-bearing precursor's growth hundreds of times, and decide whether there is any. A full layer can jam, since a step's products need their whole size in it, which can give a false lack of growth. Growth can be very sensitive to those sizes: making one residue 7% smaller cut one cycle's a hundredfold, and giving fragments that differ only in H their own sizes, in place of one, moved some onsets by over 200 K, in several functionals alike. Growth counts as the film's where it's near its composition, the precursor doesn't go on depositing with its residues, and no one foreign solid stays favoured, with over one atom a nm² of its foreign elements on the face, through all the doses (in unlimited growth, the precursor's) of the last cycle, or of most of the last ones where they swing. One usually is after some dose, so a real film may be impure. Growth doesn't count as self-limited where a longer dose of the precursor, or of a co-reactant with Al or Zn, was found to raise the deposit steeply, to several layers. All four functionals put every checked deposition from a halide, a carbonyl or RuO4 too far uphill, by about half of its enthalpy's mean size, so a lack of growth, or etching, may be false even where they agree. This model missed our pass mark against published processes (70% of each outcome right, and temperatures within 50 K, better than guessing their median and 75% in order). So did an earlier version, whose cases guided its changes. It ran at its own doses, on flat faces, and is fitted to no case, but wasn't built blind to any. Growth counted, self-limited or not, at any temperature that the paper tried, unless one foreign solid stayed favoured. The figures are rev-vdW-DF2's. Its new cases are too few for a pass. Of 6 processes that grew the metal, it grew it in 3, but all of those are just old cases with one more dose. In 6 that grew an oxide or a nitride, it grew no metal, but nothing else either. For 7 precursors, its temperatures of decomposition were a mean 219 K from the published ones (42% of the absolute temperature; +162 K with its sign), or 120 K (23%; +40 K) if their carbon can become graphite, against 85 K for guessing their median. Many of the published ones are only upper bounds, and one is disputed. On the old cases, which are no test of the changes, it grew the metal in 19 of the 24 that did (RPBE in 4, and rev-vdW-DF2 in 2 if every adsorbate crowds every other), and wrongly in 3 of the 11 that didn't. It was off by 78 K (16%; +58 K) in 18 lowest reported temperatures of growth, against 47 K for guessing, and by 267 K (50%; +255 K) in 8 of decomposition, or 126 K (24%; +37 K) with graphite, against 86 K. Temperatures outside 50 to 650 °C count as those ends, and without graphite 9 of the 15 precursors didn't decompose below 650 °C. Most of the processes that grew the metal burn the ligands of Ru, Rh or Ir, and none confirms the model's growth from a chloride, or of a silicide or an aluminide. The model also missed our pass mark on published processes for Co, Cu, Ni, Pt, W and four nitrides, with no silicide or aluminide among them. They were listed beforehand, but the model was then changed after runs on closely related cycles, and a few weren't calculated. In rev-vdW-DF2 it grew the metal in 13 of 15 that did (7 if every adsorbate crowds every other, and 4 in RPBE), though two of those were only a Cu precursor's own decomposition. The count stayed at 13 until more of nitrogen's steps were added, which made it 14, but that came after these results had been seen, so the gain is no test. It grew the metal in just 2 of 12 more that had been set aside as poorer tests. It grew a conducting nitride in 2 of 10 that did, and only from 450 °C. Of 28 that gave an oxide, another nitride or nothing, it wrongly grew the conductor in 11 (4 with that crowding), and nothing in 14. With O₂ or O₃ as the only co-reactant, all 12 processes of Co, Cu, Ni and W really gave oxides, but it gave the metal in 7. It was off by a mean 122 K (23% of the absolute temperature; +89 K with its sign) in 11 lowest reported temperatures of growth, most of all on the nitrides, against 79 K for guessing their median. In 11 temperatures of decomposition, many only bounds and none on Cu or Ni, it was off by 264 K (51%; +264 K), or 135 K (26%; +84 K) with graphite, against 66 K. Those figures count as 650 °C the 2 that didn't grow below that, and the 7 that didn't decompose (1 with graphite)."], "members": [{"member": "Ti(C6H6)2", "note": "With shared crowding, 50 K. On a nitride the model has only some of the states through which a real cycle may run, and the metal has to lose its halogens and organic ligands before it joins the film. That can decide the outcome, so a lack of growth may be false. Any metal from the precursor by itself grows at this compound face's rates, though it would soon cover the face, so such growth may be false. The precursor's carbon has no sink in the model's main runs, so any that stays shuts the face, and limits the growth by assumption. A lack of deposition by the precursor alone, or a window's upper end, is therefore no sign that it's stable. In the other limit, if its carbon can also become graphite with no barrier, which may be too easy, the precursor alone first goes on depositing at 475 °C in rev-vdW-DF2. Only bare C atoms and chains become graphite, so any other fragments can jam the face, and delay that by over 100 K. ", "rev-vdW-DF2": 100.0, "r²SCAN+rVV10": 0.0, "optB88-vdW": 125.0, "RPBE": 0.0}, {"member": "Ti(CH3)2Cp2", "note": "With shared crowding, 100 K. At 325 °C rev-vdW-DF2 favours solid C after Ti(CH3)2Cp2, by 0.86 eV an atom. The model keeps such atoms on top, for another dose to remove, so a real film may be less pure, or that solid. On a nitride the model has only some of the states through which a real cycle may run, and the metal has to lose its halogens and organic ligands before it joins the film. That can decide the outcome, so a lack of growth may be false. The precursor's carbon has no sink in the model's main runs, so any that stays shuts the face, and limits the growth by assumption. A lack of deposition by the precursor alone, or a window's upper end, is therefore no sign that it's stable. In the other limit, if its carbon can also become graphite with no barrier, which may be too easy, the precursor alone still stops up to 650 °C in rev-vdW-DF2. Other residues, or fragments that don't reach bare C, can still shut the face, so that is no sign of stability either.", "rev-vdW-DF2": 175.0, "r²SCAN+rVV10": 25.0, "optB88-vdW": 175.0, "RPBE": 0.0}, {"member": "Ti(CH3)Cl3", "note": "On a nitride the model has only some of the states through which a real cycle may run, and the metal has to lose its halogens and organic ligands before it joins the film. That can decide the outcome, so a lack of growth may be false. Any metal from the precursor by itself grows at this compound face's rates, though it would soon cover the face, so such growth may be false. The precursor's carbon has no sink in the model's main runs, so any that stays shuts the face, and limits the growth by assumption. A lack of deposition by the precursor alone, or a window's upper end, is therefore no sign that it's stable. In the other limit, if its carbon can also become graphite with no barrier, which may be too easy, the precursor alone first goes on depositing at 425 °C in rev-vdW-DF2. Only bare C atoms and chains become graphite, so any other fragments can jam the face, and delay that by over 100 K.", "rev-vdW-DF2": 75.0, "r²SCAN+rVV10": 0.0, "optB88-vdW": 75.0, "RPBE": 0.0}, {"member": "Ti(CH3CH(CH3)O)4", "note": "On a nitride the model has only some of the states through which a real cycle may run, and the metal has to lose its halogens and organic ligands before it joins the film. That can decide the outcome, so a lack of growth may be false. Any metal from the precursor by itself grows at this compound face's rates, though it would soon cover the face, so such growth may be false. The precursor's carbon has no sink in the model's main runs, so any that stays shuts the face, and limits the growth by assumption. A lack of deposition by the precursor alone, or a window's upper end, is therefore no sign that it's stable. In the other limit, if its carbon can also become graphite with no barrier, which may be too easy, the precursor alone first goes on depositing at 450 °C in rev-vdW-DF2. Only bare C atoms and chains become graphite, so any other fragments can jam the face, and delay that by over 100 K.", "rev-vdW-DF2": 0.0, "r²SCAN+rVV10": 0.0, "optB88-vdW": 0.0, "RPBE": 0.0}, {"member": "Ti(N(CH3)2)2Cl2", "note": "With shared crowding, 25 K. On a nitride the model has only some of the states through which a real cycle may run, and the metal has to lose its halogens and organic ligands before it joins the film. That can decide the outcome, so a lack of growth may be false. What the precursor deposits by itself may be the film, or a solid that would soon cover the face, though it grows at this face's rates. The precursor's carbon has no sink in the model's main runs, so any that stays shuts the face, and limits the growth by assumption. A lack of deposition by the precursor alone, or a window's upper end, is therefore no sign that it's stable. In the other limit, if its carbon can also become graphite with no barrier, which may be too easy, the precursor alone first goes on depositing at 450 °C in rev-vdW-DF2. Only bare C atoms and chains become graphite, so any other fragments can jam the face, and delay that by over 100 K. Growth counts as self-limited at 425 to 475 °C in rev-vdW-DF2; 425 to 450 °C in optB88-vdW, though it's unlimited at a lower temperature. Only thresholds tell the two apart, so it may still rise in step with the dose. Whether the film grows up to 400 °C in rev-vdW-DF2 is reversed if a metal atom can join or leave the film with one halogen, as at a kink.", "rev-vdW-DF2": 0.0, "r²SCAN+rVV10": 0.0, "optB88-vdW": 0.0, "RPBE": 0.0}, {"member": "Ti(N(CH3)2)3Cp", "note": "At 375 °C rev-vdW-DF2 favours solid C after Ti(N(CH3)2)3Cp, by 0.67 eV an atom. The model keeps such atoms on top, for another dose to remove, so a real film may be less pure, or that solid. On a nitride the model has only some of the states through which a real cycle may run, and the metal has to lose its halogens and organic ligands before it joins the film. That can decide the outcome, so a lack of growth may be false. What the precursor deposits by itself may be the film, or a solid that would soon cover the face, though it grows at this face's rates. The precursor's carbon has no sink in the model's main runs, so any that stays shuts the face, and limits the growth by assumption. A lack of deposition by the precursor alone, or a window's upper end, is therefore no sign that it's stable. In the other limit, if its carbon can also become graphite with no barrier, which may be too easy, the precursor alone first goes on depositing at 425 °C in rev-vdW-DF2. Only bare C atoms and chains become graphite, so any other fragments can jam the face, and delay that by over 100 K.", "rev-vdW-DF2": 50.0, "r²SCAN+rVV10": 0.0, "optB88-vdW": 75.0, "RPBE": 0.0}, {"member": "TiBr4", "note": "On a nitride the model has only some of the states through which a real cycle may run, and the metal has to lose its halogens and organic ligands before it joins the film. That can decide the outcome, so a lack of growth may be false. Whether the film grows up to 400 °C in rev-vdW-DF2 is reversed if a metal atom can join or leave the film with one halogen, as at a kink.", "rev-vdW-DF2": 0.0, "r²SCAN+rVV10": 0.0, "optB88-vdW": 0.0, "RPBE": 0.0}, {"member": "TiCl4", "note": "On a nitride the model has only some of the states through which a real cycle may run, and the metal has to lose its halogens and organic ligands before it joins the film. That can decide the outcome, so a lack of growth may be false. Whether the film grows up to 400 °C in rev-vdW-DF2 is reversed if a metal atom can join or leave the film with one halogen, as at a kink.", "rev-vdW-DF2": 0.0, "r²SCAN+rVV10": 0.0, "optB88-vdW": 0.0, "RPBE": 0.0}, {"member": "TiCpCl3", "note": "With shared crowding, 25 K. On a nitride the model has only some of the states through which a real cycle may run, and the metal has to lose its halogens and organic ligands before it joins the film. That can decide the outcome, so a lack of growth may be false. The precursor's carbon has no sink in the model's main runs, so any that stays shuts the face, and limits the growth by assumption. A lack of deposition by the precursor alone, or a window's upper end, is therefore no sign that it's stable. In the other limit, if its carbon can also become graphite with no barrier, which may be too easy, the precursor alone still stops up to 650 °C in rev-vdW-DF2. Other residues, or fragments that don't reach bare C, can still shut the face, so that is no sign of stability either.", "rev-vdW-DF2": 0.0, "r²SCAN+rVV10": 0.0, "optB88-vdW": 25.0, "RPBE": 0.0}, {"member": "TiF4", "note": "On a nitride the model has only some of the states through which a real cycle may run, and the metal has to lose its halogens and organic ligands before it joins the film. That can decide the outcome, so a lack of growth may be false.", "rev-vdW-DF2": 0.0, "r²SCAN+rVV10": 0.0, "optB88-vdW": 0.0, "RPBE": 0.0}, {"member": "TiI4", "note": "With shared crowding, 0 K. On a nitride the model has only some of the states through which a real cycle may run, and the metal has to lose its halogens and organic ligands before it joins the film. That can decide the outcome, so a lack of growth may be false.", "rev-vdW-DF2": 25.0, "r²SCAN+rVV10": 0.0, "optB88-vdW": 25.0, "RPBE": 0.0}]}]}